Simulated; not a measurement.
{"material": "ZrO2 with Al on 12.5% of the cation sites and Mo on 6.25% of the cation sites, stress-free", "wanted": "its permittivity, stiffness and piezoelectric constants", "series": ["Fluorite oxides with 4 Al on cation sites and 2 Mo on cation sites, in a cell of 32 formula units, stress-free: the host changes", "ZrO2 with 2n Al on cation sites and n Mo on cation sites, in a cell of 32 formula units, stress-free: the number n changes", "ZrO2 with 4 X on cation sites and 2 Mo on cation sites, in a cell of 32 formula units, stress-free: the element X changes"], "method": "Plane-wave PAW DFT in our DFT code, at 0 K, in a neutral periodic cell of 32 formula units, Zr26Al4Mo2O64, with a smooth cutoff centred at 570 eV (510 in HSE06). Structures were searched with the learned potential PET-MAD, and relaxed on the forces of r²SCAN+rVV10. The cations are in one fixed quasi-random arrangement. The search for the tetragonal phase leans against forms in which Hf and Zr lose their eighth bond, so such a form can lie lower. The cell's edges are relaxed and its angles held, but for the monoclinic one. Values in r²SCAN, PBEsol, LDA and HSE06 are each relaxed again in that functional, on its own lattice. Gaps are between the last filled and the first empty level on four k-points that include Γ, after a search for lower electronic states. Optical permittivities and Born charges are by perturbation theory, on k-points that our DFT code refines. The ions' harmonic response, the stiffness and the Berry phases are by finite differences on the k-point (¼, ¼, ¼), and in HSE06 on those four points.", "definitions": "Permittivities are relative and at fixed strain, stiffnesses are at fixed field, and piezoelectric constants are the proper ones. All are those of one domain, with no part from moving walls, hopping defects or a change of phase. Axes 1, 2 and 3 are x, y and z, which lie along or near each cell's a, b and c. In the polar phase a is the long axis, and c points along the polarisation as counted from the fluorite structure. The tetragonal phase has a cell like the fluorite's, and its fourfold axis is that of its largest shift, which is usually a. d33f is along c, with the plane across it clamped. A mean is a third of the trace. The effective polar frequency is that at which one vibration with all the Born charges' strength would give the ions' part of the permittivity. The shifts are means along axis 3, for a field or a strain along it, and linearity is tested only there. Coordinations are Hoppe's effective ones.", "known_errors": ["Mean errors of r²SCAN+rVV10 against measurements at room temperature, with marks that were set beforehand: monoclinic and polar fluorites' static permittivity, 17% on 4 values (mark 25%); bulk yttria-stabilised zirconia's static permittivity, 21% on 4 values (mark 20%) and 44% on 1 change with doping, which misses; doped tetragonal and cubic films' static permittivity, 41% on 6 values (mark 25%), which misses; yttria-stabilised zirconia's optical permittivity, 9% on 1 value (mark 10%).", "For HfO2 and its alloys alone, the sizes were off by these amounts: static permittivity −31 to +145% (8 values).", "For ZrO2 and its alloys alone, the sizes were off by these amounts: static permittivity −11 to +27% (6 values); optical permittivity +9% (1 value).", "Laboratories differ by up to about half on these permittivities. Stiffnesses, piezoelectric constants, strained films and uncompensated vacancies weren't checked against measurements.", "Against denser k-meshes, in one or two doped cells, the semilocal permittivities, stiffnesses and e33 moved by 0.2% at most, and the shears' e by under 2%, but the one k-point splits tetragonal HfO2's two equal principal values by up to 6%.", "In 16 polar cells VASP, along our DFT code's patterns of shifts, differed on average by 2.9% in the ions' part of ε33, 3.7% in e33 and 0.6% in C33.", "In 3 doped hafnias, the standard deviation between two or three quasi-random arrangements was 0 to 2% in the monoclinic phase's mean static permittivity, 1 to 5% in the polar one's, 18 to 39% in the tetragonal one's and 7 to 43% in e33.", "In 5 doped zirconias, the standard deviation between two or three quasi-random arrangements was 0 to 1% in the monoclinic phase's mean static permittivity, 1 to 10% in the polar one's, 2 to 7% in the tetragonal one's and 3 to 32% in e33."], "doubts": ["Some of these results are doubtful; see the notes after them."], "phases": {"polar orthorhombic (Pca2₁)": {"not_found": "It relaxed to a structure nearer to the tetragonal phase. It ended 0.32 Å rms from the pure tetragonal phase, with 1 atom over 0.7 Å from its sites, and 14% of the way to the polar phase."}, "tetragonal (P4₂/nmc)": {"mean_static_permittivity": {"r²SCAN+rVV10": 30.1, "r²SCAN": 30.7, "PBEsol": 32.0, "LDA": 30.6, "HSE06": 29.4}, "static_permittivity's_principal_values": {"r²SCAN+rVV10": [19.4, 31.2, 39.8], "r²SCAN": [19.3, 31.8, 40.9], "PBEsol": [20.8, 32.6, 42.6], "LDA": [20.8, 30.9, 40.1], "HSE06": [18.9, 30.6, 38.8]}, "mean_optical_permittivity": {"r²SCAN+rVV10": 5.01, "r²SCAN": 4.97, "PBEsol": 5.47, "LDA": 5.49, "HSE06": 4.61}, "Hill_bulk_and_shear_moduli_GPa": {"r²SCAN+rVV10": [184, 67]}, "gap_eV": {"r²SCAN+rVV10": 2.55, "r²SCAN": 2.57, "PBEsol": 2.28, "LDA": 2.26, "HSE06": 3.75}, "lattice_constants_A": {"r²SCAN+rVV10": [5.226, 5.034, 5.053], "r²SCAN": [5.25, 5.045, 5.066], "PBEsol": [5.208, 5.029, 5.045], "LDA": [5.147, 4.992, 5.005], "HSE06": [5.236, 5.031, 5.053]}, "share_of_Hf_and_Zr_with_eight_bonds_of_those_that_vacancies_allow": {"r²SCAN+rVV10": 0.46, "r²SCAN": 0.46, "PBEsol": 0.42, "LDA": 0.58, "HSE06": 0.46}, "what_explains_them_in_r²SCAN+rVV10": {"volume_per_cation_site_A3": 33.23, "density_g_per_cm3": 5.771, "by_element": {"Al": {"coordination": 4.5, "bond_A": 1.849, "bader_charge_e": 2.59, "mean_born_charge_e": 3.3, "shift_against_O_pm_per_MV_per_cm": 0.87}, "Zr": {"coordination": 6.4, "bond_A": 2.137, "bader_charge_e": 2.69, "mean_born_charge_e": 5.36, "shift_against_O_pm_per_MV_per_cm": 1.43}, "Mo": {"coordination": 4.8, "bond_A": 1.869, "bader_charge_e": 2.85, "mean_born_charge_e": 6.22, "shift_against_O_pm_per_MV_per_cm": 1.11}, "O": {"coordination": 2.9, "bond_A": 2.061, "bader_charge_e": -1.34, "mean_born_charge_e": -2.58}}, "anions'_mean_tetragonal_shift_along_a_b_c_A": [0.35, 0.05, 0.01], "effective_polar_frequency_per_cm": 272, "ions'_part_of_the_permittivity_33": {"linear": 33.6, "between fields of ±1 MV/cm": 33.9}}}, "monoclinic (P2₁/c)": {"mean_static_permittivity": {"r²SCAN+rVV10": 21.6, "r²SCAN": 22.0, "PBEsol": 23.7, "LDA": 23.0, "HSE06": 22.7}, "static_permittivity's_principal_values": {"r²SCAN+rVV10": [16.2, 21.9, 26.6], "r²SCAN": [16.6, 22.3, 27.2], "PBEsol": [17.0, 22.0, 32.2], "LDA": [16.5, 20.9, 31.7], "HSE06": [16.8, 23.2, 28.0]}, "mean_optical_permittivity": {"r²SCAN+rVV10": 4.88, "r²SCAN": 4.85, "PBEsol": 5.33, "LDA": 5.34, "HSE06": 4.47}, "Hill_bulk_and_shear_moduli_GPa": {"r²SCAN+rVV10": [188, 78]}, "gap_eV": {"r²SCAN+rVV10": 2.35, "r²SCAN": 2.38, "PBEsol": 1.98, "LDA": 1.93, "HSE06": 3.74}, "lattice_constants_A": {"r²SCAN+rVV10": [5.343, 5.087, 5.097], "r²SCAN": [5.36, 5.101, 5.112], "PBEsol": [5.315, 5.08, 5.113], "LDA": [5.257, 5.037, 5.085], "HSE06": [5.363, 5.096, 5.088]}, "what_explains_them_in_r²SCAN+rVV10": {"angles_deg": [90.0, 90.0, 98.3], "volume_per_cation_site_A3": 34.28, "density_g_per_cm3": 5.595, "by_element": {"Al": {"coordination": 4.9, "bond_A": 1.893, "bader_charge_e": 2.59, "mean_born_charge_e": 3.39, "shift_against_O_pm_per_MV_per_cm": 0.58}, "Zr": {"coordination": 6.4, "bond_A": 2.124, "bader_charge_e": 2.68, "mean_born_charge_e": 5.29, "shift_against_O_pm_per_MV_per_cm": 0.64}, "Mo": {"coordination": 4.9, "bond_A": 1.886, "bader_charge_e": 2.84, "mean_born_charge_e": 6.13, "shift_against_O_pm_per_MV_per_cm": 0.77}, "O": {"coordination": 3.0, "bond_A": 2.069, "bader_charge_e": -1.34, "mean_born_charge_e": -2.55}}, "largest_shear_stress_that_the_held_shape_leaves_GPa": 0.3, "effective_polar_frequency_per_cm": 330, "ions'_part_of_the_permittivity_33": {"linear": 16.8, "between fields of ±1 MV/cm": 16.9}}}}, "changes": {"from": "ZrO2, stress-free", "the tetragonal phase's mean static permittivity": {"r²SCAN+rVV10": -18.6, "r²SCAN": -26.1, "PBEsol": -19.5, "LDA": -9.6, "HSE06": -22.9, "methods_agree_on_the_sign": "yes"}, "the monoclinic phase's mean static permittivity": {"r²SCAN+rVV10": 1.8, "r²SCAN": 1.9, "PBEsol": 3.1, "LDA": 3.5, "HSE06": 3.5, "methods_agree_on_the_sign": "yes"}}, "r²SCAN+rVV10_structure_of_the_tetragonal_phase": {"cell_A": [[10.451, 0.0, 0.0], [0.0, 10.068, 0.0], [0.0, 0.0, 10.106]], "fractional_positions": {"Al": "0.0018 0.0047 0.9870; 0.5079 0.5319 0.5720; 0.5124 0.7507 0.7630; 0.7681 0.4911 0.2415", "Zr": "0.9947 0.9947 0.4835; 0.0031 0.2365 0.2312; 0.0025 0.2428 0.7433; 0.9900 0.5076 0.9953; 0.9980 0.5001 0.4944; 0.0010 0.7652 0.2240; 0.9909 0.7651 0.7511; 0.2600 0.0101 0.2591; 0.2582 0.0119 0.7660; 0.2440 0.2591 0.9935; 0.2602 0.2512 0.5146; 0.2445 0.5085 0.7418; 0.2589 0.7659 0.9911; 0.2477 0.7671 0.5060; 0.5077 0.9928 0.0069; 0.4964 0.9962 0.5194; 0.5242 0.2669 0.7439; 0.4847 0.5032 0.0013; 0.5001 0.7234 0.2776; 0.7408 0.9737 0.2578; 0.7448 0.9956 0.7559; 0.7529 0.2437 0.9958; 0.7671 0.2478 0.4864; 0.7660 0.4955 0.7472; 0.7297 0.7318 0.0233; 0.7450 0.7251 0.5066", "Mo": "0.2345 0.5180 0.2397; 0.5337 0.2486 0.2560", "O": "0.1726 0.1469 0.1434; 0.1043 0.1248 0.3776; 0.1530 0.1271 0.6368; 0.0992 0.1146 0.8858; 0.0904 0.3853 0.1174; 0.1938 0.3820 0.3523; 0.1107 0.3695 0.6080; 0.1488 0.3636 0.8557; 0.1481 0.6333 0.1138; 0.0758 0.6006 0.3353; 0.1529 0.6156 0.5977; 0.0841 0.6138 0.8531; 0.0911 0.8865 0.0875; 0.1473 0.8636 0.3496; 0.0870 0.8609 0.5976; 0.1645 0.8519 0.8380; 0.4273 0.1301 0.1674; 0.3463 0.1028 0.4121; 0.3991 0.1449 0.6499; 0.3478 0.1040 0.9188; 0.3244 0.4059 0.1229; 0.4349 0.3400 0.3562; 0.3710 0.4050 0.6079; 0.4003 0.3596 0.8756; 0.3894 0.6354 0.1364; 0.3199 0.6123 0.3658; 0.4019 0.6523 0.6546; 0.3275 0.5972 0.9006; 0.3463 0.8972 0.1143; 0.3983 0.8606 0.3798; 0.3342 0.9065 0.6117; 0.4128 0.8589 0.8706; 0.6672 0.1049 0.1212; 0.6035 0.1188 0.3720; 0.6514 0.1298 0.6171; 0.5960 0.1338 0.8768; 0.5737 0.3394 0.1046; 0.6862 0.3518 0.3290; 0.6174 0.3934 0.6118; 0.6502 0.3929 0.8751; 0.6434 0.5905 0.1557; 0.5672 0.6152 0.4289; 0.6430 0.6374 0.6647; 0.5730 0.6541 0.9065; 0.5930 0.8534 0.1485; 0.6433 0.8667 0.4013; 0.5794 0.8855 0.6652; 0.6669 0.8943 0.9119; 0.9188 0.1259 0.0850; 0.8543 0.1097 0.3519; 0.9052 0.1234 0.6020; 0.8378 0.1555 0.8382; 0.8405 0.3737 0.1267; 0.9324 0.3466 0.3836; 0.8620 0.3696 0.6226; 0.9021 0.3851 0.8697; 0.8885 0.6200 0.1305; 0.8214 0.5837 0.3855; 0.8981 0.6218 0.6239; 0.8384 0.6425 0.8770; 0.8445 0.8654 0.1278; 0.8931 0.8514 0.3748; 0.8352 0.8661 0.6288; 0.9170 0.9115 0.8646"}}, "notes_on_the_results": {"doubts": ["In every method the tetragonal cell has distorted with the cell's own period, and only 42 to 58% of the Hf and Zr that could have eight bonds keep them. That can halve its permittivity.", "In r²SCAN+rVV10, r²SCAN and HSE06 the monoclinic cell lies 26 to 27% of the way from the pure phase to the tetragonal phase, so its permittivity can be far from an undistorted one's."]}, "run_times": ["one phase's search with PET-MAD, and its r²SCAN+rVV10 relaxations in our DFT code, 6 runs (96 atoms): 141 to 722 s each on 8 vCPUs (AMD EPYC, Intel Xeon).", "r²SCAN+rVV10 relaxations and responses to fields and strains, for 2 phases, in our DFT code (96 atoms): 2,169 s on 16 vCPUs (AMD EPYC).", "the phases relaxed again in r²SCAN, in our DFT code, with steps from PET-MAD (96 atoms): 230 s on 8 vCPUs (Intel Xeon).", "r²SCAN relaxations and responses to fields and strains, for 2 phases, in our DFT code (96 atoms): 722 s on 16 vCPUs (AMD EPYC).", "the phases relaxed again in PBEsol, in our DFT code, with steps from PET-MAD (96 atoms): 83 s on 8 vCPUs (AMD EPYC).", "PBEsol relaxations and responses to fields and strains, for 2 phases, in our DFT code (96 atoms): 630 s on 16 vCPUs (Intel Xeon).", "the phases relaxed again in LDA, in our DFT code, with steps from PET-MAD (96 atoms): 106 s on 8 vCPUs (Intel Xeon).", "LDA relaxations and responses to fields and strains, for 2 phases, in our DFT code (96 atoms): 1,177 s on 16 vCPUs (AMD EPYC).", "HSE06 relaxations and responses to fields and strains, for 2 phases, in our DFT code (96 atoms): 7,325 s on 16 vCPUs (AMD EPYC)."]}